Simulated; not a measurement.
{"subject": "Si₃Ge with S on 2.08% of the Si sites (7.5×10²⁰ cm⁻³)", "series": ["Dopants on 2.08% of the Si sites of Si₃Ge (7.5×10²⁰ cm⁻³)", "S on Si in Si₃Ge"], "host": {"name": "Si₃Ge", "space_group": "P-4m2", "conventional_vectors_ang": {"a": [0.0, -3.886, 0.0], "b": [3.886, 0.0, 0.0], "c": [0.0, 0.0, 5.493]}, "about": "Its lattice was relaxed beforehand in our DFT code, with r²SCAN. It's an ordered model of an alloy whose real crystals are usually disordered.", "conduction_edge_at": "M", "valence_edge_at": "Γ"}, "cell": {"about": "One neutral dopant in a periodic cell with the undoped lattice, so the dopants form an ordered array, all of them substitutional, with no pairs, clusters or compensating defects. It doesn't show whether so much can be dissolved, or how much of it would be active in a real sample. In particular, one neutral dopant can't form a negative DX centre by taking another's electron.", "formula": "Ge16Si47S", "nearest_dopants_apart_ang": 11.0, "vectors_ang": [[0.0, 0.0, -10.985], [7.771, 7.771, 5.493], [7.771, -7.771, -5.493]]}, "structure": {"method": "r²SCAN in VASP 6.6.1 (our patched build), on a k-mesh of 3×3×3, through Γ, with our own optimiser. PBEsol first relaxed 12 starts with no symmetry in a cell of 64 atoms: the dopant on each of the 2 distinct sites, and on the best one or two, with its neighbours moved out or in, with a bond broken in either of two ways, and shaken. r²SCAN then relaxed the lowest few there, each with the symmetry that it nearly had, and the best once more with no symmetry and a bond stretched. A form with less symmetry is taken only if it's lower by about 0.03 eV. In r²SCAN, a dopant whose valence differs from the replaced atom's began with a moment, and unless one is given lost it, or was lower without it. A hybrid's own relaxation, which wasn't run, might trap a carrier that this leaves free.", "known_error": "The search can miss a lower form for a dopant with two or more spare electrons. ", "site": "Si 2g, beside 2 Si and 2 Ge", "point_group": "mm2", "keeps_the_site's_symmetry": true, "dopant's_move_ang": 0.07, "bonds_ang": ["Si 2.391", "Si 2.391", "Ge 2.605", "Ge 2.605"], "the_replaced_atom's_bonds_ang": ["Si 2.362", "Si 2.362", "Ge 2.396", "Ge 2.396"], "atoms_near_the_dopant_ang": ["S 0.000 0.000 0.000", "Si 1.989 0.000 1.327", "Si -1.989 0.000 1.327", "Ge 0.000 -2.084 -1.562", "Ge 0.000 2.084 -1.562", "Si 1.932 -1.954 2.617", "Si -1.932 -1.954 2.617", "Si -1.932 1.954 2.617", "Si 1.932 1.954 2.617", "Si 3.871 0.000 -0.078", "Si -3.870 0.000 -0.078", "Si 0.000 3.911 -0.049", "Si 0.000 -3.911 -0.049", "Si 1.964 -1.936 -2.891", "Si -1.964 -1.937 -2.891", "Si -1.964 1.936 -2.891", "Si 1.964 1.936 -2.891"], "other_forms": [{"energy_over_it_eV": 0.28, "site": "Si 1c, beside 4 Si", "point_group": "-42m", "keeps_the_site's_symmetry": true, "dopant's_move_ang": 0.0, "bonds_ang": ["Si 2.463", "Si 2.463", "Si 2.463", "Si 2.463"]}], "notes": ["Another site or form lies close, and the other methods might prefer it."]}, "lattice_strain": {"method": "r²SCAN in VASP 6.6.1 (our patched build): the doped cell's stress, less the undoped cell's and corrected for the plane waves' cutoff and the forces left on its atoms, over the host's stiffness. This is the strain that would free the cell, to first order, averaged over the dopant's orientations. It includes the free carriers' own effect. The bands below are at the undoped lattice, and the gap's further change is the undoped host's under this strain, in r²SCAN.", "known_error": "Against measured lattices, for 17 dopants in Si, Ge, diamond, GaAs, GaSb and two oxides, the median error in the strain over the dopants' density was 0.25 Å³, or 9%, with every sign right, which passed our check. In those oxides, Nb's in SrTiO₃ was 1% too large, and Sn's in In₂O₃ 37% too small. It has no layered host. ", "mean_linear_strain_percent": 0.014, "by_axis_percent": {"across c": -0.046, "along c": 0.133}, "linear_strain_over_the_dopants'_density_ang3": 0.18, "gap's_further_change_eV": -0.009}, "bands": {"method": "Each method is a self-consistent run in VASP 6.6.1 (our patched build) on the structure above, with a Gaussian smearing of 0.08 eV and no spin–orbit coupling. Our own script unfolds its orbitals by projecting them on the host's Bloch states. A doped cell's band edge is where most of the weight of the host's edge state has gone, so the dopant's own states may lie in the gap beyond it. Where the dopant splits degenerate states, an edge or valley is the mean of those that fold onto one k-point of the cell. Changes are from the same cell with no dopant, and an edge's own shift is against the mean potential at the cores of the host's atoms beyond the dopant's neighbours. A share on an atom is that of the weight within all the atoms' spheres. Carriers count as free where over half of their orbital (or 35%, if that gives a whole number of them) lies on the host's few states nearest the edge, or nearly all on its nearest dozen, and the edge itself holds some. Two filled orbitals that share one such state evenly count as one. The plane waves reach 330 eV, with the PAW files Ge_GW, S_GW and Si_GW.", "known_error": "Which of a dopant's carriers are bound, and its own levels, weren't checked against measurements, and one dopant in a cell can't be a mixture of charge states. Mo on 6.25% of In₂O₃'s In sites has no free electrons here in HSE06, though measured Mo-doped films have 2 to 5×10²⁰ cm⁻³. In our tests on F in ZnO and Al in Si, a cutoff of 620 eV with finer grids moved the meta-GGAs' change of gap, Fermi level and mass by at most 1%. For Al in 54 atoms of Si, a finer k-mesh moved HSE06's by 3%, 1% and under 1%. The array's shape matters. For 147 dopants in two shapes of cell, scaled to one concentration, r²SCAN's change of gap differed by a median of 0.012 eV (28% of it), and for one in ten by over 0.04 eV, or more than its own size.", "HSE06, a screened hybrid": {"k_mesh": "2×2×2, shifted off Γ", "spin": "It was run without spin.", "outcome": "The dopant mixes so strongly with the host's conduction band that its electrons are neither clearly free nor clearly bound, so they are given no number, Fermi level or mass.", "undoped_gap_eV": 0.908, "gap_change_eV": 0.029, "conduction_edge": {"shift_eV": -0.073, "weight_kept_percent": 95, "on_the_dopant_percent": 2.6}, "valence_edge": {"shift_eV": -0.102, "weight_kept_percent": 95, "on_the_dopant_percent": 1.8}, "gap_between_the_cell's_filled_and_empty_bands_at_the_k_points_run_eV": -0.25, "next_valleys": [{"band": "conduction", "at": "0.33 of the way from Γ to Z", "from_the_edge_when_undoped_eV": 0.179, "change_eV": null}], "notes": ["The cell's own gap is negative, as its filled and empty bands overlap."]}, "r²SCAN, a meta-GGA": {"k_mesh": "6×6×6, shifted off Γ", "spin": "It was started with a moment, and lost it.", "outcome": "The dopant mixes so strongly with the host's conduction band that its electrons are neither clearly free nor clearly bound, so they are given no number, Fermi level or mass.", "undoped_gap_eV": 0.553, "gap_change_eV": 0.044, "conduction_edge": {"shift_eV": -0.064, "weight_kept_percent": 93, "on_the_dopant_percent": 2.6}, "valence_edge": {"shift_eV": -0.108, "weight_kept_percent": 94, "on_the_dopant_percent": 2.1}, "next_valleys": [{"band": "conduction", "at": "0.33 of the way from Γ to Z", "from_the_edge_when_undoped_eV": 0.189, "change_eV": null}]}, "TASK, a meta-GGA made for band gaps": {"k_mesh": "6×6×6, shifted off Γ", "spin": "It was started with a moment, and lost it.", "outcome": "The dopant mixes so strongly with the host's conduction band that its electrons are neither clearly free nor clearly bound, so they are given no number, Fermi level or mass.", "undoped_gap_eV": 0.757, "gap_change_eV": 0.024, "conduction_edge": {"shift_eV": -0.093, "weight_kept_percent": 92, "on_the_dopant_percent": 3.4}, "valence_edge": {"shift_eV": -0.117, "weight_kept_percent": 94, "on_the_dopant_percent": 2.1}, "next_valleys": [{"band": "conduction", "at": "0.33 of the way from Γ to Z", "from_the_edge_when_undoped_eV": 0.254, "change_eV": null}]}, "LAK, a meta-GGA made for gaps and bonding": {"k_mesh": "6×6×6, shifted off Γ", "spin": "It was started with a moment, and lost it.", "outcome": "The dopant mixes so strongly with the host's conduction band that its electrons are neither clearly free nor clearly bound, so they are given no number, Fermi level or mass.", "undoped_gap_eV": 0.929, "gap_change_eV": 0.016, "conduction_edge": {"shift_eV": -0.086, "weight_kept_percent": 91, "on_the_dopant_percent": 4.1}, "valence_edge": {"shift_eV": -0.102, "weight_kept_percent": 95, "on_the_dopant_percent": 1.8}, "next_valleys": [{"band": "conduction", "at": "0.33 of the way from Γ to Z", "from_the_edge_when_undoped_eV": 0.156, "change_eV": null}]}, "agreement": "At the undoped lattice the gap widens in HSE06, r²SCAN, TASK and LAK."}, "run_times": ["PBEsol relaxation of a doped cell in VASP, 12 runs (64 atoms): 166 to 433 s each on 8 vCPUs (AMD EPYC, Intel Xeon).", "r²SCAN relaxation of a doped cell in VASP, 5 runs (64 atoms): 272 to 4,350 s each on 32 vCPUs (AMD EPYC, Intel Xeon).", "r²SCAN relaxation of a doped cell in VASP (64 atoms): 516 s on 16 vCPUs (Intel Xeon).", "r²SCAN bands of the doped cell in VASP, 2 runs (64 atoms): 1,287 to 1,747 s each on 32 vCPUs (Intel Xeon).", "r²SCAN stress of the doped cell in VASP (64 atoms): 3,383 s on 32 vCPUs (Intel Xeon).", "r²SCAN stress of the undoped cell in VASP (64 atoms): 1,461 s on 32 vCPUs (AMD EPYC).", "r²SCAN bands of the undoped cell in VASP (64 atoms): 530 s on 32 vCPUs (Intel Xeon).", "r²SCAN bands of the undoped cell with carriers in a uniform background in VASP (64 atoms): 568 s on 32 vCPUs (AMD EPYC).", "TASK bands of the doped cell in VASP (64 atoms): 1,615 s on 32 vCPUs (Intel Xeon).", "TASK bands of the undoped cell in VASP (64 atoms): 717 s on 32 vCPUs (Intel Xeon).", "TASK bands of the undoped cell with carriers in a uniform background in VASP (64 atoms): 790 s on 32 vCPUs (Intel Xeon).", "LAK bands of the doped cell in VASP (64 atoms): 2,504 s on 32 vCPUs (AMD EPYC).", "LAK bands of the undoped cell in VASP (64 atoms): 646 s on 32 vCPUs (AMD EPYC).", "HSE06 bands of the doped cell in VASP (64 atoms): 2,128 s on 32 vCPUs (AMD EPYC).", "HSE06 bands of the undoped cell in VASP (64 atoms): 1,916 s on 32 vCPUs (AMD EPYC)."]}